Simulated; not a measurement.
{"formula": "CaPt4Ag", "space_group": "F-43m", "property": "relaxed structure and formation energy", "method": {"name": "r²SCAN", "program": "our DFT code", "known_error": "On alloys and other crystals with few anions or none in our tests, it missed measured formation enthalpies by 0.05 eV per atom and volumes by 1.5% on average. Its competing phases and elements may have used any of our builds. Put on one zero, their energies agreed within 0.13 meV per atom in nine of ten, but about one magnetic run in fifty ended in another state."}, "notes": ["A learned potential took the relaxation's first steps, and DFT finished it. No distortion of lower symmetry was looked for, except any that an order of spins or orbitals brings, so the crystal may be unstable against one.", "The values with spin–orbit coupling rest on a further run, with no atom moved. All the others leave it out. In our tests on six compounds, our DFT code and VASP differed by 0.01 eV per atom on average in the coupling's effect on the formation energy.", "The hull is built from a list of measured and predicted phases of these elements, in the same method. Most of those were relaxed by a learned potential and then loosely by DFT, which in a few left the potential's cell as it was.", "In our tests the cohesive energies of 22 transition metals missed by 0.4 eV per atom on average, and a compound carries its elements' errors in proportion.", "The states at the Fermi level are averaged over about 0.1 eV.", "The formation energy is relative to fcc Ca, fcc Pt and fcc Ag.", "Our list of phases has no other structure of this formula, so none was compared."], "values": {"formation_energy_eV_per_atom": -0.596, "energy_above_hull_meV_per_atom": 0, "cohesive_energy_eV_per_atom": 5.21, "band_gap_eV": 0.0, "states_at_fermi_level_per_eV_per_atom": 0.52, "unenhanced_sommerfeld_coefficient_mJ_per_K2_per_mol_of_atoms": 1.22, "density_g_per_cm3": 14.41, "volume_Å3_per_atom": 17.82, "magnetic_order": "none", "formation_energy_with_spin_orbit_eV_per_atom": -0.574, "band_gap_with_spin_orbit_eV": 0.0, "states_at_fermi_level_with_spin_orbit_per_eV_per_atom": 0.46, "dimensions_of_bonding": 3, "is_polar": false, "nearest_neighbours_Å": {"Pt–Pt": 2.66, "Ca–Pt": 3.12, "Pt–Ag": 3.12}, "neighbours": {"Ca": "12 Pt at 3.12 Å and 4 Ag at 3.26 Å", "Pt": "6 Pt (3 at 2.66 and 3 at 2.67 Å), 3 Ag at 3.12 Å and 3 Ca at 3.12 Å [icosahedron]", "Ag": "12 Pt at 3.12 Å and 4 Ca at 3.26 Å"}, "lowest_mixture_of_other_formulas": [{"formula": "Ca2Pt7", "space_group": "R-3m", "share_of_atoms": 0.429, "formation_energy_eV_per_atom": -0.75, "structure_is_by_analogy": true}, {"formula": "PtAg", "space_group": "R-3m", "share_of_atoms": 0.286, "formation_energy_eV_per_atom": -0.082, "structure_is_from": "the Materials Project"}, {"formula": "Ca3Pt8Ag", "space_group": "R3m", "share_of_atoms": 0.286, "formation_energy_eV_per_atom": -0.825, "structure_is_from": "Alexandria"}], "energy_above_that_mixture_meV_per_atom": -16}, "structure": {"cell": {"a": 7.535}, "sites": [["Ca", "4a", 0, 0, 0], ["Pt", "16e", 0.6248, 0.6248, 0.6248], ["Ag", "4c", 0.25, 0.25, 0.25]], "relaxed_in": "r²SCAN", "before_relaxation": {"source": "a calculated one from the Alexandria database", "space_group": "F-43m", "cell": {"a": 7.595}, "sites": [["Ca", "4a", 0, 0, 0], ["Pt", "16e", 0.6248, 0.6248, 0.6248], ["Ag", "4c", 0.25, 0.25, 0.25]]}}, "notes_on_the_results": {"notes": ["The relaxed crystal is itself among the listed phases, one from Alexandria.", "No lower state came from starting with parallel spins."]}, "run_times": {"relaxation_and_ground_state": ["The learned potential PET-MAD, first guess at the structure, which DFT may not use (6 atoms): 12 s on 4 vCPUs (AMD EPYC).", "Our DFT code, r²SCAN single point, 5 runs (6 atoms): from 5 s (7×7×7 k-mesh, light settings) to 9 s (1,024 k-points) on 4 vCPUs (AMD EPYC), summing to 37 s.", "Our DFT code, r²SCAN relaxation (6 atoms, 7×7×7 k-mesh, 4 steps): 10 s on 4 vCPUs (AMD EPYC).", "Our DFT code, r²SCAN single point with band energies (6 atoms, 432 k-points, bands at 83 k-points): 15 s on 4 vCPUs (AMD EPYC).", "Our DFT code, r²SCAN single point with density of states (6 atoms, 6×6×6 k-mesh, 12×12×12 k-mesh for the density of states): 13 s on 4 vCPUs (AMD EPYC).", "Our DFT code, r²SCAN+SOC single point with density of states (6 atoms, 6×6×6 k-mesh, 12×12×12 k-mesh for the density of states): 13 s on 16 vCPUs (AMD EPYC).", "Together these used 9.3 vCPU-minutes."]}}